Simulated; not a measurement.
{"formula": "Sr2AgAu3Sb4", "space_group": "P-4m2", "property": "Bader charges", "method": {"name": "r²SCAN+rVV10, with Bader's analysis of the density", "program": "our DFT code", "known_error": "In our tests on over 100 crystals, our DFT code's and VASP's mean charges of an element differed by 0.01 e in the median, and by about 0.3 e at most, in perchlorates, where our DFT code's match a calculation with all the electrons."}, "notes": ["Sites are numbered by element in the order of the structure's list, and are given only where an element's atoms differ by 0.05 e or more.", "A Bader charge is not an oxidation state: in a salt it's usually smaller, and in an alloy it also counts how the atoms share the space.", "Our own script averages the atoms' charges, and gives any maximum of the density on a bond between two like atoms of a non-metal or metalloid to those atoms.", "Electrons between the atoms, as in an electride, count as an atom's unless the density has a maximum there.", "The values leave out spin–orbit coupling."], "structure": {"cell": {"a": 4.683, "c": 11.611}, "sites": [["Sr", "2g", 0, 0.5, 0.2397], ["Ag", "1a", 0, 0, 0], ["Au", "1b", 0.5, 0.5, 0], ["Au", "2g", 0, 0.5, 0.6394], ["Sb", "1c", 0.5, 0.5, 0.5], ["Sb", "1d", 0, 0, 0.5], ["Sb", "2g", 0, 0.5, 0.8667]], "relaxed_in": "r²SCAN+rVV10", "starting_structure": "a calculated one from the Alexandria database"}, "values": {"mean_charges_e": {"Sr": 1.47, "Ag": -0.13, "Au": -0.81, "Sb": -0.09}, "charges_of_unlike_sites_e": {"Au1": -0.67, "Au2": -0.88, "Sb1": 0.05, "Sb2": 0.06, "Sb3": -0.25}, "mean_basin_volumes_Å3": {"Sr": 20.5, "Ag": 21.5, "Au": 27.1, "Sb": 27.7}}, "ground_state": {"method": "r²SCAN+rVV10", "program": "our DFT code", "energy_above_hull_meV_per_atom": 64, "magnetic_order": "none"}, "run_times": {"this_property": ["Our DFT code, r²SCAN+rVV10 single point with Bader charges (10 atoms, 384 k-points): 52 s on 4 vCPUs (AMD EPYC)."]}}